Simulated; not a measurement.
{"formula": "Ag3Bi7S12", "space_group": "C2/m", "property": "band gap", "method": {"name": "HSE06, without phonons or spin–orbit coupling, but for the values that name the coupling", "program": "dft", "known_error": "In our tests on 56 compounds of Tl, Pb or Bi, HSE06 without spin–orbit coupling missed the measured gap by 0.5 eV on average, and was usually too wide."}, "notes": ["The change that spin–orbit coupling makes to the gap is from HSE06 made self-consistent with it.", "The gap with the coupling is the one to compare with measurement.", "In our tests on 16 gaps under 4 eV, HSE06 with the coupling was 0.2 eV narrower than measured on average, and it can be 1 eV narrower in an ionic crystal.", "Coordinates of k are in the reciprocal axes of the conventional cell.", "The remaining notes are on the crystal's structure and ground state.", "The ground state's two gaps alone don't show whether spin–orbit coupling has inverted the bands."], "structure": {"cell": {"a": 13.394, "b": 4.044, "c": 20.38, "beta": 101.67}, "sites": [["Ag", "2a", 0, 0, 0], ["Ag", "4i", 0.2966, 0, 0.5849], ["Bi", "2c", 0, 0, 0.5], ["Bi", "4i", 0.0792, 0, 0.2335], ["Bi", "4i", 0.2408, 0, 0.9117], ["Bi", "4i", 0.3822, 0, 0.3279], ["S", "4i", 0.0241, 0, 0.3672], ["S", "4i", 0.1241, 0, 0.1123], ["S", "4i", 0.2736, 0, 0.7071], ["S", "4i", 0.3496, 0, 0.4689], ["S", "4i", 0.3615, 0, 0.0287], ["S", "4i", 0.4341, 0, 0.2051]], "relaxed_in": "r²SCAN", "starting_structure": "a calculated one from the Materials Project"}, "values": {"band_gap_eV": 1.18, "gap_type": "direct", "valence_top_at": "zone-boundary point k = (1, 0, 0)", "conduction_bottom_at": "zone-boundary point k = (1, 0, 0)", "least_direct_gap_eV": 1.18, "band_gap_with_spin_orbit_eV": 0.64, "least_direct_gap_with_spin_orbit_eV": 0.64}, "ground_state": {"method": "r²SCAN", "program": "dft", "energy_above_hull_meV_per_atom": 4, "band_gap_eV": 0.8, "band_gap_with_spin_orbit_eV": 0.33, "magnetic_order": "none"}, "run_times": {"this_property": ["HSE06 single point with band energies, 2 runs (22 atoms, bands at 6 k-points): 27 s (20 k-points) and 40 s (40 k-points) on 32 vCPUs (AMD EPYC).", "HSE06 single point with band energies (22 atoms, 15 k-points, bands at 8 k-points): 32 s on 16 vCPUs (AMD EPYC).", "HSE06 single point, 2 runs (22 atoms): 22 s (20 k-points) and 31 s (40 k-points) on 32 vCPUs (AMD EPYC).", "HSE06 single point (22 atoms, 15 k-points): 23 s on 16 vCPUs (AMD EPYC).", "HSE06+SOC single point with band energies (22 atoms, 20 k-points, bands at 1 k-point): 2.0 min on 32 vCPUs (AMD EPYC).", "Together these used 2.4 vCPU-hours."]}}